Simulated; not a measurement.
{"formula": "ZrCoRu2B", "space_group": "P4/mmm", "property": "Bader charges", "method": {"name": "r²SCAN, with Bader's analysis of the density", "program": "our DFT code", "known_error": "In our tests on over 100 crystals, our DFT code's and VASP's mean charges of an element differed by 0.01 e in the median, and by about 0.3 e at most, in perchlorates, where our DFT code's match a calculation with all the electrons."}, "notes": ["A Bader charge is not an oxidation state: in a salt it's usually smaller, and in an alloy it also counts how the atoms share the space.", "Our own script averages the atoms' charges, and gives any maximum of the density on a bond between two like atoms of a non-metal or metalloid to those atoms.", "Electrons between the atoms, as in an electride, count as an atom's unless the density has a maximum there.", "The remaining notes are on the crystal's structure and ground state.", "r²SCAN puts the magnetic metals Cr, Fe and Co too low in energy beside many of their compounds, so one that has been made can seem unstable, most of all where that element is among its competing phases.", "r²SCAN can give a metal moments that are too large, or that the real one lacks, and can choose the wrong order."], "structure": {"cell": {"a": 4.127, "c": 3.865}, "sites": [["Zr", "1a", 0, 0, 0], ["Co", "1c", 0.5, 0.5, 0], ["Ru", "2e", 0, 0.5, 0.5], ["B", "1d", 0.5, 0.5, 0.5]], "relaxed_in": "r²SCAN", "starting_structure": "a calculated one from the Alexandria database"}, "values": {"mean_charges_e": {"Zr": 1.74, "Co": -0.11, "Ru": -0.63, "B": -0.38}, "mean_basin_volumes_Å3": {"Zr": 12.7, "Co": 12.2, "Ru": 17.0, "B": 6.9}}, "ground_state": {"method": "r²SCAN", "program": "our DFT code", "energy_above_hull_meV_per_atom": 49, "magnetic_order": "antiferromagnetic"}, "run_times": {"this_property": ["Our DFT code, r²SCAN single point with Bader charges (10 atoms, 648 k-points, spin-polarised): 2.3 min on 4 vCPUs (AMD EPYC)."]}}